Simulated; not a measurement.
{"formula": "Ta4NiGe", "space_group": "P4/mcc", "property": "orbital make-up of the electronic states", "method": {"name": "r²SCAN, with Löwdin's projections of the states", "program": "our DFT code", "known_error": "In our tests on 61 crystals, our DFT code and VASP agreed within 0.05 eV on a centre and 1 point on a share nine times in ten, but another choice of orbitals often changes a share by 10 to 60% of itself, and typically moves a centre by 0.1 eV, or by 0.3 for an early metal's d and 0.7 for a metal's p."}, "notes": ["Our DFT code projects the states on free atoms' orbitals, made orthogonal by Löwdin's method, and our own script averages over energy, so counts and shares are approximate.", "A shell's centre is the mean energy of the middle 80% of its filled states, over all its element's atoms, and its marks are the means around their 10% and 90% points. Its count includes its share of the bonds, so a formally empty shell has one too.", "Energies are from the Fermi level, and states are counted down to −12 eV, or −17 for Ta 5d, Ge 4s and Ge 4p. A shell may have gaps between its marks, so its centre is a mean and needn't be a level. Weight in a distant band can pull a mark far out, and the centre too.", "Densities of states are of both spins, and are converged to about 5%, except beside narrow peaks and in dips. Those at the Fermi level are averaged over about 0.1 eV, so beside a steep edge they take in its tail.", "The rest of the states lies in shells that aren't named, such as most elements' outer s, or in no orbital, as between the atoms. Most metals' empty p shells aren't projected on, so their neighbours' counts and shares take in part of that weight.", "These states are calculated without spin–orbit coupling, which would split Ta 5d."], "structure": {"cell": {"a": 6.254, "c": 4.952}, "sites": [["Ta", "8m", 0.148, 0.332, 0], ["Ni", "2a", 0, 0, 0.25], ["Ge", "2c", 0.5, 0.5, 0.25]], "relaxed_in": "r²SCAN", "starting_structure": "a calculated one, made by putting other elements into a structure from the Materials Project or the Crystallography Open Database and relaxing it with the learned potential PET-OMat"}, "values": {"filled_shells": {"Ta 5d": {"electrons_per_atom": 4.0, "centre_eV": -2.32, "lower_mark_eV": -5.0, "upper_mark_eV": -0.5}, "Ni 3d": {"electrons_per_atom": 8.6, "centre_eV": -3.07, "lower_mark_eV": -4.3, "upper_mark_eV": -1.4}, "Ge 4s": {"electrons_per_atom": 1.2, "centre_eV": -10.0, "lower_mark_eV": -12.5, "upper_mark_eV": -4.1}, "Ge 4p": {"electrons_per_atom": 3.0, "centre_eV": -4.41, "lower_mark_eV": -8.6, "upper_mark_eV": -1.8}}, "states_at_the_fermi_level_per_eV_per_atom": 0.65, "mean_states_per_eV_per_atom_in_ranges_from_the_fermi_level": {"−1.5 to 0 eV": 0.84, "−0.3 to 0 eV": 0.66, "0 to 0.3 eV": 0.61, "0 to 1.5 eV": 0.6}, "shares_at_the_fermi_level_percent": {"Ta 5d": 79, "Ni 3d": 12, "Ge 4p": 1, "the rest": 8}, "states_at_the_fermi_level_per_eV_per_atom_of_its_element": {"Ta 5d": 0.78, "Ni 3d": 0.45, "Ge 4s": 0.01, "Ge 4p": 0.034}}, "ground_state": {"method": "r²SCAN", "program": "our DFT code", "energy_above_hull_meV_per_atom": 45, "magnetic_order": "none"}, "notes_on_the_results": {"notes": ["Within 1.5 eV of the Fermi level the density of states, per eV and atom and averaged over about 0.1 eV, is highest (1.38) at −1.30 eV. Within 1.5 eV of the Fermi level it is lowest (0.40) at +1.25 eV.", "The remaining notes are on the crystal's structure and ground state.", "The crystal lies 45 meV per atom above another structure of this formula, one built by analogy with a form of Ta₄CoNi, in space group I422."]}, "run_times": {"this_property": ["Our DFT code, r²SCAN single point with density of states (12 atoms, 252 k-points, 1,573-point k-mesh for the density of states): 29 s on 16 vCPUs (Intel Xeon)."]}}